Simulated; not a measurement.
{"formula": "LaTe2", "space_group": "Pma2", "property": "Seebeck coefficient against doping and temperature", "of": {"carriers": "holes"}, "method": {"name": "Boltzmann equation at a constant relaxation time, on HSE06's bands with spin–orbit coupling, as our own script fitted them to its levels and r²SCAN's", "program": "The DFT code and BoltzTraP2 26.3.1", "known_error": "In our tests on five undoped semimetals at 300 K, it had the wrong sign in two, and missed the measured coefficients by 8 to 79 μV/K, while it gave another, Fe₂VAl, a false gap of about 1 eV. In later tests with the DFT code on ScAs and WSi₂, whose bands overlap by over 1 eV, it had the right signs, and missed their small coefficients by up to 7 μV/K. Our only test on a doped crystal whose bands overlap by over 0.1 eV in r²SCAN was Cu₃SbSe₄, which is really a semiconductor, and there it missed measured coefficients by up to 370 μV/K. Our checks add no k-points between the lines that a note describes, so a value can occasionally be off by several times what they show, above all where many bands cross near an edge, as in a supercell. The valence and conduction bands come so close near the Fermi level that the interpolation may not follow them, which our checks wouldn't show. That can put the mean conductivities about 10% off, the first set's mean coefficients about 10% or 10 μV/K, whichever is more, and the other values perhaps further."}, "notes": ["Each mass is that of one parabolic band with as many holes and the same conductivity or Seebeck coefficient. Those are of the holes alone, and count the undoped crystal's own among them.", "While one sign of carrier conducts, the coefficient depends on how the relaxation time changes with energy, and not on its length. The second set of values has scattering in proportion to the density of states, which in doped crystals missed measurements by more, nearly always falling short, and sometimes had the wrong sign. Among undoped semimetals it had the measured sign in CoSi, NbP, NbAs, TaAs and ScAs, but on r²SCAN's bands not in Fe₂VAl.", "The highest power factor is sought among the dopings of 10¹⁷ to 10²¹ per cm³ that give the coefficient the carriers' own sign, and leave the Fermi level within 0.5 eV of the overlap.", "Doping only moves the Fermi level in the static crystal's bands, which is crude at 10²¹ per cm³. Phonon drag and polarons are left out, and whether the crystal can be so doped or so heated isn't calculated.", "The remaining notes are on the crystal's structure and ground state.", "A measured crystal that otherwise matches it is reported with a distortion to a lower symmetry, which the calculated one lacks."], "caution": "Some of these results are doubtful; see the notes after them.", "structure": {"cell": {"a": 9.173, "b": 4.559, "c": 9.192}, "sites": [["La", "2a", 0, 0, 0], ["La", "2c", 0.25, 0.4763, 0.4528], ["Te", "2a", 0, 0, 0.36], ["Te", "2b", 0, 0.5, 0.7276], ["Te", "2c", 0.25, 0.494, 0.093], ["Te", "2c", 0.25, 0.9426, 0.7262]], "relaxed_in": "r²SCAN+rVV10", "starting_structure": "a calculated one from the Materials Project"}, "values": {"net_doping_per_cm3": [1e+18, 1e+19, 1e+20, 1e+21], "seebeck_coefficient_microvolt_per_K": {"300 K": [141, 148, 108, 12], "600 K": [101, 108, 125, 25], "900 K": [86, 90, 110, 38]}, "seebeck_coefficient_with_scattering_by_density_of_states_microvolt_per_K": {"300 K": [null, null, 96, -6], "600 K": [null, null, 115, 5], "900 K": [109, 110, 112, 16]}, "seebeck_coefficient_by_axis_microvolt_per_K": {"a": {"300 K": [null, null, 109, 9], "600 K": [136, 138, 133, 19], "900 K": [122, 123, 127, 31]}, "b": {"300 K": [null, null, 109, 19], "600 K": [64, 74, 117, 34], "900 K": [46, 51, 90, 49]}, "c": {"300 K": [null, null, null, null], "600 K": [null, null, null, null], "900 K": [null, null, null, null]}}, "conductivity_over_relaxation_time_1e18_per_ohm_m_s": {"300 K": [null, null, 29, 170], "600 K": [21, 22, 34, 170], "900 K": [35, 35, 44, 160]}, "conductivity_over_relaxation_time_by_axis_1e18_per_ohm_m_s": {"a": {"300 K": [null, null, 59, 320], "600 K": [38, 40, 67, 310], "900 K": [62, 64, 83, 300]}, "b": {"300 K": [null, null, 28, 200], "600 K": [23, 24, 35, 200], "900 K": [40, 41, 48, 190]}, "c": {"300 K": [null, null, null, null], "600 K": [null, null, null, null], "900 K": [null, null, null, null]}}, "undoped_seebeck_coefficient_microvolt_per_K": {"300 K": 139, "600 K": 100, "900 K": 86}, "undoped_seebeck_coefficient_with_scattering_by_density_of_states_microvolt_per_K": {"300 K": null, "600 K": null, "900 K": 109}, "undoped_seebeck_coefficient_by_axis_microvolt_per_K": {"a": {"300 K": null, "600 K": 135, "900 K": 122}, "b": {"300 K": null, "600 K": 63, "900 K": 45}, "c": {"300 K": null, "600 K": null, "900 K": null}}, "undoped_conductivity_over_relaxation_time_1e18_per_ohm_m_s": {"300 K": null, "600 K": 21, "900 K": 35}, "undoped_conductivity_over_relaxation_time_by_axis_1e18_per_ohm_m_s": {"a": {"300 K": null, "600 K": 38, "900 K": 62}, "b": {"300 K": null, "600 K": 23, "900 K": 40}, "c": {"300 K": null, "600 K": null, "900 K": null}}, "undoped_carriers_of_each_sign_per_cm3": {"300 K": 2.4e+19, "600 K": 6e+19, "900 K": 1.1e+20}, "fermi_level_below_the_valence_band_top_eV": {"300 K": [-0.01, 0.0, 0.05, 0.41], "600 K": [-0.01, -0.01, 0.04, 0.4], "900 K": [-0.01, 0.0, 0.04, 0.39]}, "conductivity_mass_in_electron_masses": {"300 K": [null, null, 0.1, 0.16], "600 K": [0.11, 0.11, 0.11, 0.17], "900 K": [0.12, 0.12, 0.12, 0.17]}, "seebeck_mass_in_electron_masses": {"300 K": [1.1, 1.1, 0.94, 0.41], "600 K": [0.86, 0.85, 0.81, 0.41], "900 K": [0.73, 0.73, 0.71, 0.43]}, "highest_power_factor_over_relaxation_time_1e10_W_per_m_K2_s": {"300 K": null, "600 K": 59, "900 K": 71}, "doping_at_that_power_factor_per_cm3": {"300 K": null, "600 K": 2e+20, "900 K": 3e+20}, "seebeck_coefficient_at_that_power_factor_microvolt_per_K": {"300 K": null, "600 K": 112, "900 K": 102}, "overlap_of_these_bands_eV": 0.06}, "ground_state": {"method": "r²SCAN+rVV10", "program": "dft", "energy_above_hull_meV_per_atom": 0, "magnetic_order": "none"}, "notes_on_the_results": {"notes": ["The bands are r²SCAN's, corrected by a fit to HSE06's own levels at 50 k-points. Near the edges the fit misses a point that is left out of it by about 7 meV, on average.", "The bands have an overlap of 0.06 eV, against an overlap of 0.12 eV in r²SCAN with spin–orbit coupling. A narrow gap or an overlap can change much with the method, and these results with it. HSE06 was made self-consistent on a thin k-mesh, which can widen a narrow gap by about 0.05 eV. HSE06 places f bands only roughly, so these results would be unreliable if the narrow f bands of La lay near a band edge, which this calculation doesn't tell.", "Within 0.3 eV of their top, the valence bands have maxima at the zone-boundary point k = (0.5, 0.5, 0) (one valley, shared by 2 bands). Here k is in the reciprocal axes of the conventional cell. Valleys with a barrier of under 15 meV between them count as one. Where two bands cross, the interpolation can make the crossing look like a valley.", "The sums count the calculated bands' states within 1.2 eV of the band edges, with BoltzTraP2's limit on the Fermi function's argument (fd._FD_XMAX) set to 60. For the second set, our script finds the mean squared velocity at each energy in bins of 0.005 meV, on up to eight randomly shifted k-meshes.", "BoltzTraP2 interpolated the bands from 934 k-points that symmetry leaves distinct, and misses further points near the edges by about 8 meV. The crystal's lattice planes lie up to 9.2 Å apart, so each k-point near a band edge was put on a line of 12 across the zone, at right angles to those planes. As a check, the sums were repeated with lines of half as many, and with a Fourier series that is smoother from one line to the next, and on a coarser mesh of the interpolated bands, each time with other random shifts. That changes the given tables of Seebeck coefficients and conductivities by 5% or less, with a coefficient's size taken as at least 86 μV/K and at most 500. Any that it changes by over 5%, or doesn't give, is null, as is an axis's coefficient wherever its conductivity is. So is any mass or power factor that rests on one, or itself changes by over 10%, or whose best doping isn't settled. The values along an axis are null wherever it conducts under 2% as well as the best, since the fit's errors of a few meV can exceed the bands' own dispersion along it.", "If the real crystal has a gap, even HSE06 may leave it too narrow or closed, since the structure was relaxed without one, which can move the bonds that set it.", "The undoped crystal's own electrons and holes change the coefficient by 10 μV/K or more up to 10¹⁹ per cm³ at 300 K, up to 10²⁰ at 600 K and up to 10²⁰ at 900 K, and the second set's often at heavier doping and lower temperature too. Those values hang on the overlap, and on giving electrons and holes the same relaxation time.", "The undoped values hang on the overlap, and the coefficient above all on the assumption that electrons and holes have the same relaxation time.", "The values without an axis are for grains of all orientations side by side. It can conduct under 5% as well along c as it does at best, so the coefficient there is of little use, and a few carriers of the other sign can set it.", "The remaining notes are on the crystal's structure and ground state.", "The ground state's bands, in r²SCAN+rVV10, touch or overlap only slightly, and that functional can close a real gap."]}, "run_times": {"this_property": ["r²SCAN single point, 2 runs (12 atoms): 17 s (24 k-points) and 39 s (108 k-points) on 4 vCPUs (AMD EPYC).", "r²SCAN single point with band energies, 3 runs (12 atoms, 72 k-points): from 14 s (bands at 39 k-points) to 49 s (bands at 349 k-points) on 16 vCPUs (AMD EPYC), summing to 88 s.", "r²SCAN single point with band energies (12 atoms, 72 k-points, bands at 22 k-points): 36 s on 4 vCPUs (AMD EPYC).", "r²SCAN+SOC single point with band energies, 16 runs (12 atoms, 60 k-points): from 24 s (bands at 4 k-points) to 95 s (bands at 77 k-points) on 16 vCPUs (AMD EPYC), summing to 18 min.", "Gaussian-process model of a hybrid's correction to the bands, 4 runs: 3 s each on 4 vCPUs (AMD EPYC), summing to 12 s.", "HSE06+SOC single point with band energies, 4 runs (12 atoms, 12 k-points, light settings): from 3.4 min (bands at 9 k-points) to 4.2 min (bands at 12 k-points) on 32 vCPUs (AMD EPYC), summing to 15 min.", "r²SCAN+SOC single point with band energies, 4 runs (12 atoms, 60 k-points): from 1.8 min to 3.9 min (both of those: bands at 71 k-points) on 16 vCPUs (Intel Xeon), summing to 11 min.", "BoltzTraP2, band interpolation and Boltzmann transport, 4 runs (12 atoms, 14 bands): from 16 s to 39 s (both of those: 934 irreducible k-points) on 4 vCPUs (AMD EPYC), summing to 1.9 min.", "BoltzTraP2, band interpolation and search for valleys (12 atoms, 14 bands, 657 irreducible k-points): 15 s on 4 vCPUs (AMD EPYC).", "Together these used 17 vCPU-hours."]}}